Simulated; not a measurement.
{"step": "SiH3CH3* → SiH2CH3* + H*", "covered_by": "N(CH3)2*, 5 in the cell, or 4.0 a nm²", "face": "tetragonal WSi₂(112)", "about": "Part of a network of reactions for the thermal atomic layer deposition of WSi2 on itself. The slab was cut from the crystal at rev-vdW-DF2's lattice (a = 3.226, c = 7.858 Å), and is 8.4 Å thick, with its lowest 57% of atoms held and Si outermost. In rev-vdW-DF2 it had the lowest surface energy of 19 endings of 9 low-index faces that aren't polar, each in its smallest cell, at chemical potentials midway between those of the film's equilibria with its two neighbouring solids. In rev-vdW-DF2's tests of this slab with Cl, CO and an adatom, a finer k-mesh than the energies' moved an energy of adsorption by up to 0.005 eV (0.3%), a wider cell (where the site was the same) by 0.04 eV (2.4%), and more held layers by 0.09 eV (5.5%), where the percentages are of those energies' mean size. Its outer atoms shift off their symmetric places, in patterns that lie within 0.02 eV a cell of one another. The film is taken to be this form of the crystal, though it may grow in another, or be amorphous.", "method": "Plane-wave PAW DFT in our DFT code. rev-vdW-DF2 made the structures and vibrations, from starts that learned potentials proposed, and r²SCAN+rVV10, optB88-vdW and RPBE are single points on those structures. optB88-vdW is close kin to rev-vdW-DF2, so their agreement shows little. RPBE has no dispersion, so it binds large fragments too weakly, to the slab and to each other. A star marks what is adsorbed. Energies are electronic, with no zero-point energy unless they say so. PET-MAD ran with D3 dispersion. The slab is W24Si60, with its lowest 48 atoms held, in a cell of 1.24 nm² by 27.5 Å, with a dipole correction. Its k-mesh is 2×2 shifted for structures and 3×3 for energies, which are extrapolated from a Gaussian smearing of 0.2 eV. Each energy had a search for lower electronic states. rev-vdW-DF2's also tested for a magnet, and the other methods have spin only where it found one. In a bond or a structure the slab's atoms are marked (s) and the layer's (l), and z is from the slab's highest atom under the layer alone. Atoms count as bonded within 1.22 times the sum of their covalent radii plus 0.1 Å, and hollows of different stacking aren't told apart. Wavenumbers are with the slab held still, so by the reduced mass the stretch of a bond to one of its atoms is too low, by up to about half where that atom is much the lighter. The layer is held still too, so the stretch of a heavy atom's bond to one of its light atoms can be several times too low. The layer's copies are spectators, and whatever the equation names is added to them. Every structure has that same count, which stay whole on the slab but are arranged anew, and its energy is taken against the layer alone, as its own search arranged it, which needn't be the lowest way. What is added can squeeze the spectators into the rest of a small cell, which can cost more than on a wide face at this coverage. Only a metal atom that is added, bare or in a complex, may bond to spectators, and not if one of its ligands is their like. Any other bond to one counts as another species, and so as another step. Whether such a layer would form, or last at a process's temperature, isn't tested here. Each reactant and product is at its lowest found, in a cell of its own with the whole layer. But SiH3CH3* was sought by landing the free molecule, so a lower form may lie behind a barrier. A path may pass through such a form, and the values still count from the given one.", "the_layer_alone_in_rev-vdW-DF2": {"copies_by_their_bonds": {"N to 1 Si": 5}}, "search": "The learned potential PET-MAD began 18 scans and 40 guesses with the bonds half made, tried tops in 112 further arrangements of the spectators, and refined the lowest. DFT tried 2 of its lowest paths, and a lower one may exist. Moves between sites, of the spectators too, are taken to be faster than the step.", "known_errors": ["Against 15 barriers of small molecules on Ru, Rh, Ir and NiAl, derived from measurements (three are those of functionals that match molecular beams, one of them RPBE), the mean absolute error was 0.41 eV (46% of the mean size) in rev-vdW-DF2, 0.50 (55%) in r²SCAN+rVV10, 0.35 (39%) in optB88-vdW and 0.16 (18%) in RPBE. On average rev-vdW-DF2 put the 7 from the gas 0.56 eV (77%) too low, the 5 splittings on the surface 0.29 eV (31%) too low and the 3 recombinations 0.28 eV (22%) too high. In rev-vdW-DF2, 29 differences between them of over 0.2 eV (0.87 on average) were 58% off, and 86% had the right sign. So rev-vdW-DF2 missed our pass mark (0.2 eV and 25%, with differences under 50% off and 85% right in sign). RPBE met it. Trends between faces are barely tested. No measured case had a halogen, a precursor or a large ligand, or was on Mo or a silicide.", "That check is of clean faces. Among spectators only two values were checked, water's binding among O on Ru and CO's barrier to burning among O on Rh (with 0.44 of a layer, against the measured 0.5), and the mean absolute error was 0.18 eV (20% of the mean size) in rev-vdW-DF2, 0.33 (37%) in r²SCAN+rVV10, 0.18 (21%) in optB88-vdW and 0.27 (30%) in RPBE. These are too few for a pass.", "A lower arrangement may exist. A fragment that is no step's reactant has seldom had such a start.", "Of 161 random states and tops on covered faces, a search twice as long from another seed found one lower by over 0.1 eV for 29 (18%), by 1.12 eV at most, and only a higher one for 25. It found one for 1 of the 2 that had none.", "In 14 random cases with no spin in the narrower cells, VASP's r²SCAN+rVV10 gave the saddles' heights over their two ends within 0.008 eV of this program's on average (1.0% of their mean size), and 0.04 eV at worst."], "outcome": "The top is a saddle that was converged on DFT's forces, with a negative curvature along its mode. DFT relaxations from its two sides gave the structures before and after it. Those could stop at 0.05 eV/Å, so either may be a shelf and no true minimum.", "top_above_the_reactants_eV": {"covered": {"rev-vdW-DF2": 0.94, "r²SCAN+rVV10": 0.84, "optB88-vdW": 1.04, "RPBE": 1.64, "range": "0.80 eV, 72% of their mean size (0.20 eV without RPBE)"}, "clean": {"rev-vdW-DF2": 0.33, "r²SCAN+rVV10": 0.34, "optB88-vdW": 0.42, "RPBE": 0.47}}, "top_above_the_free_molecule_eV": {"covered": {"rev-vdW-DF2": 0.65, "r²SCAN+rVV10": 0.53, "optB88-vdW": 0.64, "RPBE": 1.83, "range": "1.30 eV, 142% of their mean size (0.12 eV without RPBE)", "signs": "agree"}, "clean": {"rev-vdW-DF2": 0.01, "r²SCAN+rVV10": 0.02, "optB88-vdW": 0.04, "RPBE": 0.62}}, "top_above_the_products_eV": {"covered": {"rev-vdW-DF2": 1.5, "r²SCAN+rVV10": 1.51, "optB88-vdW": 1.6, "RPBE": 1.61, "range": "0.11 eV, 7% of their mean size (0.10 eV without RPBE)"}, "clean": {"rev-vdW-DF2": 1.5, "r²SCAN+rVV10": 1.68, "optB88-vdW": 1.57, "RPBE": 1.67}}, "reaction_energy_eV": {"covered": {"rev-vdW-DF2": -0.56, "r²SCAN+rVV10": -0.67, "optB88-vdW": -0.56, "RPBE": 0.03, "range": "0.70 eV, 154% of their mean size (0.11 eV without RPBE)", "signs": "too near zero to tell"}, "clean": {"rev-vdW-DF2": -1.17, "r²SCAN+rVV10": -1.35, "optB88-vdW": -1.15, "RPBE": -1.19}}, "rise_of_the_top_from_the_clean_face_eV": {"rev-vdW-DF2": 0.64, "r²SCAN+rVV10": 0.51, "optB88-vdW": 0.6, "RPBE": 1.22, "range": "0.71 eV, 96% of their mean size (0.13 eV without RPBE)", "signs": "agree"}, "rates": {"about": "By transition-state theory, at kT/h over the highest in free energy of the top and the two sides, with no tunnelling, diffusion or count of equivalent paths. Where two fragments meet, a constant is per site, and is to be multiplied by both coverages. The adsorbate's atoms vibrate harmonically on a rigid slab, with imaginary modes and those under 50 cm⁻¹ raised to that, which understates the entropy of what is loosely bound. They leave out the layer's own vibrations and the entropy of its arrangements.", "°C": [200, 300, 400], "forward": {"rev-vdW-DF2_zero_point_change_to_the_top_eV": -0.04, "rev-vdW-DF2_prefactor_over_the_top_at_300_°C_per_s": "6.0e+10", "log10_rate_constant_per_s": {"rev-vdW-DF2": [1.1, 2.8, 4.0], "r²SCAN+rVV10": [2.2, 3.7, 4.7], "optB88-vdW": [0.1, 1.9, 3.2], "RPBE": [-6.3, -3.3, -1.2], "range": [8.5, 7.0, 5.9], "range_without_RPBE": [2.1, 1.8, 1.5]}}, "backward": {"rev-vdW-DF2_zero_point_change_to_the_top_eV": -0.04, "rev-vdW-DF2_prefactor_over_the_top_at_300_°C_per_s": "4.3e+12", "log10_rate_constant_per_s": {"rev-vdW-DF2": [-3.0, -0.3, 1.6], "r²SCAN+rVV10": [-3.1, -0.3, 1.6], "optB88-vdW": [-4.0, -1.1, 1.0], "RPBE": [-4.1, -1.2, 0.9], "range": [1.1, 0.9, 0.7], "range_without_RPBE": [1.0, 0.8, 0.6]}}, "from_the_gas": {"about": "Of an ideal gas that is trapped at every collision, and then either leaves or takes this step, on 15 sites a nm². It assumes a free way to where the path begins, which may be a ready hole in the layer, so the real chance may be orders of magnitude lower.", "collisions_per_site_and_s_at_10_Pa": [12000.0, 11000.0, 10000.0], "log10_chance_per_collision_if_the_way_in_is_free": {"rev-vdW-DF2": [-11.3, -10.0, -9.0], "r²SCAN+rVV10": [-10.1, -9.0, -8.2], "optB88-vdW": [-11.2, -9.9, -9.0], "RPBE": [-23.9, -20.4, -17.9], "range": [13.8, 11.4, 9.7], "range_without_RPBE": [1.2, 1.0, 0.8]}}}, "in_rev-vdW-DF2": {"apart": {"SiH3CH3*": "it lies clear of the slab", "SiH2CH3*": "Si to 1 Si", "H*": "H to 1 Si"}, "along_the_path": {"before": {"eV_against_the_top_on_the_structures_mesh": -0.85, "parting_Si5–H8_Å": 1.5, "bonded": "it lies clear of the slab"}, "top": {"eV_against_the_top_on_the_structures_mesh": 0.0, "parting_Si5–H8_Å": 1.89, "bonded": "Si to 1 Si; H to 1 Si"}, "after": {"eV_against_the_top_on_the_structures_mesh": -0.38, "parting_Si5–H8_Å": 2.47, "bonded": "Si to 2 Si and 1 W; H to 1 Si"}}, "at_the_top": {"bonds_to_the_slab_Å": {"Si5–Si(s)": [2.44], "H8–Si(s)": [1.59]}, "own_bonds_Å": {"C1–H2": 1.1, "C1–H3": 1.1, "C1–H4": 1.1, "C1–Si5": 1.89, "Si5–H6": 1.49, "Si5–H7": 1.5, "Si5–H8": 1.89}, "bader_charge_e": -0.36, "bader_charges_e": {"C1": -0.69, "H2": 0.01, "H3": 0.0, "H4": 0.01, "Si5": 2.27, "H6": -0.65, "H7": -0.63, "H8": -0.69}, "work_function_eV": {"the_layer_alone": 3.69, "with_it": 3.6}, "wavenumbers_cm-1": "75i 80 118 150 219 249 425 503 605 645 669 722 813 850 877 1219 1400 1407 1656 2052 2176 2933 3007 3031", "to_the_nearest_spectators_Å": ["H2–H(l) 2.12", "H8–H(l) 2.17", "H8–H(l) 2.19"], "structure_Å": "C1 0.00 0.00 3.35; H2 -0.06 -1.07 3.09; H3 0.75 0.12 4.15; H4 -0.98 0.32 3.74; Si5 0.51 1.05 1.87; H6 0.33 2.49 2.23; H7 1.95 0.74 1.56; H8 -1.30 0.91 1.36; Si(s) -0.82 0.81 -0.16; H(l) 0.98 -2.91 3.20; H(l) -3.02 2.06 1.99; H(l) -2.47 -0.88 1.82"}}, "notes": ["The two faces' tops are bound in unlike ways, so their difference includes a change of path.", "In RPBE the reactant lies above the free molecule at this structure, so barriers and rates from that state mean little there."], "doubts": ["Some of these results are doubtful; see the notes after them."], "notes_on_the_results": {"doubts": ["In rev-vdW-DF2 1 of 5 starts of SiH2CH3* on the clean face didn't stay as they were. The lowest of those became SiHCH3* + H*, 0.37 eV below the given state, which may be short-lived."]}, "run_times": ["a search for a fragment's layers with the learned potential PET-MAD (165 atoms): 5,395 s on 16 vCPUs (AMD EPYC).", "anneals by molecular dynamics, and relaxations with a learned potential, and not DFT (129 atoms): 86 s on one shared H100.", "relaxations with a learned potential, and not DFT (129 atoms): 1 s on one shared H100.", "rev-vdW-DF2 relaxation of a slab in our DFT code, 5 runs (129 atoms): 134 to 788 s each on 16 vCPUs (AMD EPYC, Intel Xeon).", "rev-vdW-DF2 single point on a slab in our DFT code, with a search for lower electronic states, 4 runs (129 to 137 atoms): 40 to 313 s each on 16 vCPUs (AMD EPYC).", "a search for a fragment's poses with the learned potential PET-MAD (92 atoms): 195 s on 16 vCPUs (AMD EPYC).", "a search for a step's saddles with the learned potential PET-MAD, 2 runs (92 to 137 atoms): 1,197 to 3,332 s each on 16 vCPUs (AMD EPYC, Intel Xeon).", "a search for a fragment's poses among spectators with the learned potential PET-MAD (137 atoms): 992 s on 16 vCPUs (Intel Xeon).", "rev-vdW-DF2 search for a saddle and its ends in our DFT code, with the learned potential PET-MAD choosing the steps (137 atoms): 1,311 s on 16 vCPUs (AMD EPYC).", "r²SCAN+rVV10 single point on a slab in our DFT code, with a search for lower electronic states, 2 runs (129 to 137 atoms): 128 to 145 s each on 16 vCPUs (AMD EPYC).", "optB88-vdW single point on a slab in our DFT code, with a search for lower electronic states, 2 runs (129 to 137 atoms): 52 to 82 s each on 16 vCPUs (AMD EPYC, Intel Xeon).", "RPBE single point on a slab in our DFT code, with a search for lower electronic states, 2 runs (129 to 137 atoms): 34 to 35 s each on 16 vCPUs (AMD EPYC).", "rev-vdW-DF2 force constants of an adsorbate by finite differences in our DFT code, 2 runs (137 atoms): 471 to 528 s each on 16 vCPUs (AMD EPYC)."]}